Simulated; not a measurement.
{"formula": "BaWO4", "space_group": "P2_1/c", "property": "point defect", "of": {"defect": "W vacancy", "site": ["W", "4e", 0.0112, 0.1563, 0.4186]}, "method": {"name": "r²SCAN supercell at one k-point, searched from several starting structures in PBEsol, corrected for its size, and set against HSE06's band edges", "program": "VASP 6.6.1, with our DFT code for the band edges and the permittivity, and pydefect 0.10.1 for the correction", "known_error": "This sort of defect wasn't checked systematically, but donors' levels deeper than 0.1 eV were 0.4 eV from measured ones on average, and anion vacancies' 0.6 eV; formation energies were 0.5 eV off for Schottky and Frenkel pairs, nearly all in halides, and a like calculation of neutral oxygen vacancies was 0.8 eV off."}, "notes": ["The band edges are HSE06's, by our DFT code, 5.1 eV apart. Aligned by the mean electrostatic potential, HSE06's valence-band top lies 0.71 eV below r²SCAN's, and its conduction-band bottom 0.41 eV above r²SCAN's, whose gap is 4.02 eV with the supercell's settings. These values leave out spin–orbit coupling, which narrows the ground state's gap by 0.06 eV. Unless it is said below, a deep level stays put while those edges move, so its depth changes by that edge's shift.", "Only the nearest neighbours are listed, so longer bonds may be left out.", "The remaining notes are on the crystal's structure and ground state.", "A real form can lie above another if it is made at high pressure or temperature. DFT can also misrank two forms, as r²SCAN puts rutile above anatase, and hcp Co above bcc.", "In a wide-gap oxide of Ti, V, Nb, Ta, Mo or W, the gap in r²SCAN is typically 0 to 15% below the measured edge of absorption, by our tests."], "caution": "Some of these results are doubtful; see the notes after them.", "structure": {"cell": {"a": 7.513, "b": 7.168, "c": 14.758, "beta": 116.23}, "sites": [["Ba", "4e", -0.0002, 0.1539, 0.1574], ["Ba", "4e", 0.4969, 0.5633, 0.8536], ["W", "4e", 0.0112, 0.1563, 0.4186], ["W", "4e", 0.4269, 0.5546, 0.5838], ["O", "4e", 0.1237, 0.0736, 0.5746], ["O", "4e", 0.1437, 0.7515, 0.7056], ["O", "4e", 0.1606, 0.1358, 0.974], ["O", "4e", 0.1779, 0.0232, 0.3875], ["O", "4e", 0.2235, 0.7264, 0.5465], ["O", "4e", 0.3797, 0.0856, 0.1718], ["O", "4e", 0.374, 0.1885, 0.83], ["O", "4e", 0.4223, 0.635, 0.4464]], "relaxed_in": "r²SCAN", "starting_structure": "a calculated one from the Materials Project"}, "values": {"stable_charges": null, "transition_levels": null}, "ground_state": {"method": "r²SCAN", "program": "our DFT code", "energy_above_hull_meV_per_atom": 35, "magnetic_order": "none"}, "notes_on_the_results": {"notes": ["Charges from +4 to −6 were calculated, in a supercell of 96 atoms whose images lie 10.4 Å apart. There, at one mean-value k-point, away from Γ, VASP relaxed 112 defect structures with PBEsol, and then, with r²SCAN, the best at each charge that the defect held. A relaxation stops, often at its first step in the second functional, once it is predicted to gain under 4 meV more in the first or 8 meV in the second, and that gain is counted. One that runs out of steps may have up to 50 meV left. The size correction (after Kumagai and Oba) uses a static permittivity of 13.5 to 18.4 by axis. Of two sites it is on the one that is lowest at a charge of −6, by 1.28 eV in PBEsol. Its other charges were started only there, and on another site its levels may differ.", "The defect's levels aren't settled, since at a charge of +4, 0 and −3 a run didn't finish or didn't settle.", "The study goes on without counting those runs of the defect, so none of the numbers below is settled. That leaves no calculated state at a charge of +4, though one there may be stable. It may lie far lower, so any formation energy below may be far too high, and any charge beyond those that were calculated is a guess. As the Fermi level rises through the gap, the defect's charge goes from +3 to +1, then −1, then −3, then −4, then −6. (+3/+1) lies 0.83 eV above the valence-band top and 4.31 eV below the conduction-band bottom. It takes more than one electron at once, but there the charge +2 lies 0.05 eV higher, so near that a negative U isn't shown. (+1/−1) lies 2.00 eV above the valence-band top and 3.13 eV below the conduction-band bottom. It takes more than one electron at once (negative U), and there the charge 0 lies 0.60 eV higher. (−1/−3) lies 3.13 eV above the valence-band top and 2.01 eV below the conduction-band bottom. It takes more than one electron at once (negative U), and there the charge −2 lies 0.10 eV higher. (−3/−4) lies 3.68 eV above the valence-band top and 1.46 eV below the conduction-band bottom. (−4/−6) lies 3.78 eV above the valence-band top and 1.36 eV below the conduction-band bottom. It takes more than one electron at once, but there the charge −5 lies 0.05 eV higher, so near that a negative U isn't shown.", "At a charge of −6, one Ba atom nearby moves 1.5 Å towards the site, and then has 5 O at 2.49 to 2.79 Å. At a charge of −4, one Ba atom nearby moves 1.9 Å towards the site, and then has 7 O at 2.52 to 2.95 Å, and two O have formed a bond of 1.49 Å. At a charge of −3, with one unpaired electron and 96% of the atoms' spin on two O, one O atom nearby moves 1.8 Å, and then has 1 O at 1.35 Å. At a charge of −1, with one unpaired electron and 98% of the atoms' spin on three O, one O atom nearby moves 1.8 Å, into the empty site, and then has 2 O at 1.36 Å. At a charge of +1, with one unpaired electron and 97% of the atoms' spin on three O, one O atom nearby moves 1.7 Å, and then has 2 O at 1.35 to 1.38 Å, and 5 atoms have between them formed 3 O–O bonds of 1.35 to 1.49 Å.", "Formation energy, not settled: 5.12 eV with the Fermi level in mid-gap (2.03 eV at the valence-band top and −5.64 eV at the conduction-band bottom), under the conditions of growth that favour the defect most, with a chemical potential, counted from the element at 0 K, of −6.97 eV for W, in equilibrium with O₂ gas at 1000 K and 1 bar and solid Ba₃W₂O₉ from the Materials Project. Under the conditions that favour it least, it costs 6.97 eV more. Where the energy is below zero, the defect would form until it had moved the Fermi level.", "At a charge of −3 the defect can capture a hole from the valence-band top, which frees 3.02 eV. Its luminescence isn't settled, since its levels aren't, so these numbers are only for information. The atoms then rearrange, by 16.2 amu^½ Å in mass-weighted distance, and give 2.06 eV to phonons, so the emission peaks at 0.97 eV. Of that relaxation, 0.21 eV is the correction for the cell's size, mostly for the ions' polarisation beyond it. The motion and its forces are only those within the cell. An atom moves by 1.5 Å or more, so that distance is too long if a like site lies nearer. By the forces that set off that motion, the phonons' mean energy is 26 meV, and so the Huang–Rhys factor is 78. That makes the band 0.55 eV wide at half its height in the cold, and 0.80 eV at 300 K. The two states' parabolas cross 0.11 eV up, which is the classical barrier to capture without light. Any error in HSE06's gap passes into these energies. This capture is at the level (−2/−3), 3.02 eV above the valence-band top and 2.11 eV below the conduction-band bottom. That isn't among the levels above, since the state at a charge of −2 misses being stable by 0.10 eV where it comes nearest. In that state, one O atom nearby moves 1.8 Å, into the empty site, and then has 2 O at 1.48 Å.", "At a charge of +4, +3, +2, 0, −2, −3 and −4 at least one starting structure didn't settle, or rearranged the whole cell, and is left out. At a charge of −4 or above, the vacancy's holes can bond the anions around it in many ways. So further starting structures brought those anions together, or moved one towards the empty site. The most promising new structures, if any, were also relaxed in r²SCAN, and count where it finds them clearly lower. A still lower one isn't ruled out. At a charge of −6 the correction for the cell's size is 4.2 eV. It takes the charge as a point, and hasn't been tested here at so high a charge, so what rests on that state is less sure than usual.", "The remaining notes are on the crystal's structure and ground state.", "The crystal lies 35 meV per atom above another structure of this formula, one from the Materials Project in space group I4_1/a."]}, "run_times": {"this_property": ["Our DFT code, r²SCAN single point (48 atoms, 18 k-points): 12 s on 16 vCPUs (AMD EPYC).", "Our DFT code, HSE06 single point with band energies (48 atoms, 8 k-points, bands at 1 k-point): 2.3 min on 32 vCPUs (AMD EPYC).", "Our DFT code, r²SCAN single point with band energies (48 atoms, 32 k-points, bands at 4 k-points): 16 s on 16 vCPUs (AMD EPYC).", "Our DFT code, r²SCAN DFPT Γ-point phonons, permittivity and Born charges with their ground state (48 atoms, 18 k-points, further k-points of its own for the field's response): 4.6 min on 16 vCPUs (AMD EPYC).", "pydefect, finite-size charge corrections, 111 runs: 2 to 5 s each on 4 vCPUs, summing to 4.9 min.", "Its runs, timed or not, include those on the perfect crystal, and any on an element, but not those behind its hull of competing phases."]}}